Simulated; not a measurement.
{"formula": "K2MoO4", "space_group": "C2/m", "property": "surface energy and band edges", "of": {"face": "(0 0 1)", "termination": "O, with O at 0.15 Å and K at 0.88 Å beneath it as cut"}, "method": {"name": "r²SCAN on a slab, with HSE06 for the band edges that are marked so", "program": "dft", "known_error": "In our tests on ten faces, ionisation energies were on average 0.4 eV off in HSE06 and 0.8 in r²SCAN, and up to 1.1 and 1.7 too low (MgO), and seven faces' affinities 0.3 and 0.4 eV off on average, and up to 0.9 and 1.2; the surface energy is untested."}, "notes": ["The cut breaks 10.7 K–O (2.67 to 2.69 Å) bonds per nm², for the two new faces together.", "The slab is bare and stoichiometric. A learned potential (PET-OMat) chose its cut and starting positions, from which r²SCAN relaxed it, with its middle held. A reconstruction may have been missed.", "The remaining notes are on the crystal's structure and ground state.", "In a wide-gap oxide of Ti, V, Nb, Ta, Mo or W, the gap in r²SCAN is typically 0 to 15% below the measured edge of absorption, by our tests."], "structure": {"cell": {"a": 12.344, "b": 6.052, "c": 7.513, "beta": 115.57}, "sites": [["K", "4i", 0.01, 0, 0.2352], ["K", "4i", 0.3443, 0, 0.2521], ["Mo", "4i", 0.3246, 0, 0.7751], ["O", "4i", 0.1682, 0, 0.6188], ["O", "4i", 0.4122, 0, 0.6405], ["O", "8j", 0.1422, 0.2616, 0.0746]], "relaxed_in": "r²SCAN", "starting_structure": "a measured one from the Crystallography Open Database", "slab": {"atoms": 42, "thickness_A": 20.3, "surface_cell": {"a": 6.05, "b": 6.87, "gamma": 116.1}}}, "values": {"surface_energy_J_per_m2": 0.25, "ionisation_energy_eV": 6.94, "electron_affinity_eV": 2.16, "ionisation_energy_hse06_eV": 7.7, "electron_affinity_hse06_eV": 1.83, "gap_at_face_eV": 4.78, "tensile_surface_stress_averaged_over_directions_N_per_m": 0.4, "outer_atoms_move_out_from_slab_middle_A": {"O": -0.07}}, "ground_state": {"method": "r²SCAN", "program": "dft", "energy_above_hull_meV_per_atom": 0, "magnetic_order": "none"}, "notes_on_the_results": {"notes": ["Another cut of this face gives 0.35 J/m²."]}, "run_times": {"this_property": ["The learned potential PET-OMat, first guess at the structure, which DFT may not use (14 atoms): 8 s on 4 vCPUs (AMD EPYC).", "The learned potential PET-OMat, screening and relaxations of candidate slabs, 3 runs (at most 128 atoms): from 87 s (1 face) to 12 min (16 faces) on 16 vCPUs, summing to 15 min.", "r²SCAN relaxation in a fixed cell, 2 runs (28 atoms, 9 k-points, cell with vacuum): 52 s (6 steps) and 61 s (4 steps) on 4 vCPUs (Intel Xeon).", "r²SCAN relaxation in a fixed cell, 6 runs (9 k-points, cell with vacuum): from 13 s (28 atoms, 4 steps) to 26 s (42 atoms, 6 steps) on 16 vCPUs (Intel Xeon), summing to 2.0 min.", "r²SCAN single point, 10 runs: from 9 s (14 atoms, 60 k-points) to 33 s (28 atoms, 12 k-points, cell with vacuum) on 4 vCPUs, summing to 3.5 min.", "r²SCAN single point, 5 runs (cell with vacuum): from 16 s to 31 s (both of those: 42 atoms, 16 k-points) on 16 vCPUs (Intel Xeon), summing to 2.1 min.", "r²SCAN single point with band energies, 4 runs (42 atoms, cell with vacuum): from 27 s to 49 s (both of those: 16 k-points, bands at 13 k-points) on 16 vCPUs (Intel Xeon), summing to 2.6 min.", "r²SCAN single point with band energies, 2 runs (14 atoms, bands at 1 k-point): 11 s (3×3×3 k-mesh) and 13 s (30 k-points) on 4 vCPUs (Intel Xeon).", "HSE06 single point with band energies (14 atoms, 3×3×3 k-mesh, bands at 5 k-points): 10 s on 16 vCPUs (Intel Xeon).", "HSE06 single point, 4 runs (28 atoms, 4 k-points, cell with vacuum): 24 to 31 s each on 16 vCPUs (Intel Xeon), summing to 1.8 min.", "Together these used 6.8 vCPU-hours.", "These runs were for 4 cuts of its faces together."]}}